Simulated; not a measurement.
{"formula": "YScSe3", "space_group": "C2", "property": "spin–orbit splittings at the band edges", "method": {"name": "r²SCAN with spin–orbit coupling", "program": "dft", "known_error": "In our tests on 11 semiconductors with no atom heavier than tellurium, r²SCAN's split-off energies were typically 5% under the measured ones (in Carrier and Wei, arXiv:cond-mat/0403409), while its gaps are usually too narrow, and its spin splittings have had only one test against measurement (Sakano et al., arXiv:1205.3005)."}, "notes": ["The bands, and so the gap, were made self-consistent with spin–orbit coupling, with no atom moved.", "Coordinates of k are in the reciprocal axes of the conventional cell."], "caution": "The crystal's structure or ground state is in some doubt; see the notes after the results.", "structure": {"cell": {"a": 6.935, "b": 11.879, "c": 6.69, "beta": 110.1}, "sites": [["Y", "2a", 0, 0, 0], ["Y", "2a", 0, 0.3314, 0], ["Sc", "2a", 0, 0.6672, 0], ["Sc", "2b", 0, 0.4987, 0.5], ["Se", "4c", 0.2304, 0.6647, 0.7486], ["Se", "4c", 0.2378, 0.508, 0.2553], ["Se", "4c", 0.2476, 0.3338, 0.7423]], "relaxed_in": "r²SCAN+rVV10", "starting_structure": "a calculated one from the Alexandria database"}, "values": {"r²SCAN_gap_without_the_coupling_eV": 1.03, "r²SCAN_gap_with_the_coupling_eV": 0.94, "valence_top_at": "Γ", "conduction_bottom_at": "zone-boundary point k = (0, 1, 0)", "valence_split_off_energy_eV": 0.43, "valence_spin_splitting_meV": 0, "valence_spin_splitting_coefficient_α_eV_Å": 0.11, "conduction_spin_splitting_meV": 0, "conduction_spin_splitting_coefficient_α_eV_Å": "under 0.05"}, "ground_state": {"method": "r²SCAN+rVV10", "program": "dft", "energy_above_hull_meV_per_atom": 25, "magnetic_order": "none"}, "notes_on_the_results": {"notes": ["Without the coupling, the valence edge at Γ has three levels within 199 meV. With it, the second pair of levels there lies 137 meV lower than the first, and the third 523 meV lower. That fits one threefold level which the crystal field has split, with a split-off energy of 432 meV, though the levels' orbitals weren't examined.", "Without the coupling, the conduction edge isn't a threefold level that lies clear of the other bands, so it gets no split-off energy.", "Spins at the valence edge: the band's two branches lie within 1 meV of each other. Near Γ they part by 2αk, with a linear coefficient α of 0.11 eV Å along [1 0 −3] and under 0.05 across it. The spins mix Rashba's pattern with a radial one. Their component along any one axis makes up at most 87% of their squared length, with each direction of k weighted by its splitting squared. But the spin–orbit field that splits the branches keeps less to one axis than the spins do, since they follow it more fully along some axes than along others. The field's share, which is the largest α² over the sum of α² along α's three principal axes, is 82%, and counts as the overall share. Rashba's pattern makes up 55% of the spins' squared length, with the same weights.", "Spins at the conduction edge: the band's two branches lie within 1 meV of each other. Near the zone-boundary point k = (0, 1, 0) they have no splitting that is linear in k, or one with a coefficient under 0.05 eV Å. The fit gives about 0.030, which is too small to be resolved here.", "The remaining notes are on the crystal's structure and ground state.", "At its size, the gap in r²SCAN+rVV10 is typically 20 to 40% too narrow, by our tests, and can be under half the real one."]}, "run_times": {"this_property": ["r²SCAN single point, 2 runs (10 atoms): 13 s (36 k-points) and 24 s (180 k-points) on 4 vCPUs (AMD EPYC).", "r²SCAN single point with band energies, 2 runs (10 atoms, 36 k-points): 14 s (bands at 18 k-points) and 25 s (bands at 68 k-points) on 4 vCPUs (AMD EPYC).", "r²SCAN+SOC single point with band energies (10 atoms, 36 k-points, with a search for the band edges over many further k-points): 46 s on 16 vCPUs (AMD EPYC).", "Together these used 17 vCPU-minutes."]}}